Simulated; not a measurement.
{"material": "amorphous SiO₂/largely crystalline HfO₂ with an oxide layer of 75% P and 25% Ba", "family": "dipole layers between amorphous silica and largely crystalline hafnia", "design": {"dopant": "P", "codopant": "Ba", "share": 25}, "added_cations_1e14_per_cm2": {"Ba": 1.81, "P": 5.44}, "method": "Learned potentials made this structure. NEP89 quenched the two films, and PET-MAD relaxed them, and then, with every mass set to 25 u, melted the middle of the stack at 5000 K, held it at 3200 K for 4.5 ps, cooled it to 1400 K in 9 ps and then to 100 K, and relaxed it. r²SCAN at 500 eV (PAW, Γ point, dipole correction) then relaxed it for up to 12 steps, towards 0.12 eV/Å. Atoms tagged 0 stayed where the potentials put them, and those tagged 2 moved as one body. The undoped stacks' and crystalline oxides' values were calculated beforehand in the DFT code, with the same PAW files. A threshold shift is the vacuum step of a blank, which is the same stack with a layer of HfO₂, less this stack's. In trials with P alone, no chain of bonds joined the silica to the hafnia in 3 of 16 cells. The shift of such a cell is that of two separate faces with the oxide between them, and not of a bonded gate stack.", "check_against_measurements": "This method missed its check: for six elements, differences between mean shifts were 0.32 V off, where 0.25 was allowed and predicting no change gives 0.44. That supports a large change's direction, and not its size. The other quantities are unchecked. No measured shift was compared for Ba. No measured shift was compared for P.", "limits": "There is no silicon channel, gate metal or fixed charge, and the layer was put at the interface by hand. The potentials have no explicit long-range electrostatics. PET-MAD's energies favour large dipoles more than r²SCAN's do, so it probably exaggerates differences between layers. The slab's free faces can set its gap. The melt's height is fixed by an assumed volume for each oxide, which the added thickness mostly repeats.", "note": "This is one small glass. Its step scatters from glass to glass by 0.6 to 1.2 V, depending on the layer, so only the mean of many is a prediction. A state's shares are as the DFT code divides it among the atoms, and another division would give other shares.", "zero_of_the_shifts": "The blank only adds HfO₂ to HfO₂, which should shift nothing, yet its vacuum step lies 0.26 ± 0.05 V from that of the stack with no layer, for an unknown cause. So the zero of these shifts is unsure by about that much, and those from the blank were mostly more negative than the measured ones.", "threshold_shift_of_all_cells_V": {"mean": -0.817, "standard_error": 0.097, "cells": 127, "mean_from_the_stack_with_no_layer": -0.553}, "r2SCAN": {"vacuum_step_hafnia_less_silica_eV": -3.222, "slab_gap_eV": 2.434, "highest_filled_state_shares": {"Si": 0.04, "O": 0.95, "Hf": 0.0, "Ba": 0.01, "P": 0.0}, "lowest_empty_state_shares": {"Si": 0.0, "O": 0.39, "Hf": 0.61, "Ba": 0.0, "P": 0.0}, "threshold_shift_V": 1.305, "largest_force_left_eV_per_angstrom": 0.398, "dopants": {"Ba": {"effective_coordination_number": 6.52, "oxygen_bond_angstrom": 2.806, "share_of_its_oxygens_on_Si": 0.5, "share_of_its_oxygens_on_Hf": 0.14}, "P": {"effective_coordination_number": 3.82, "oxygen_bond_angstrom": 1.534, "share_of_its_oxygens_on_Si": 0.0, "share_of_its_oxygens_on_Hf": 0.67}}, "Si_O_Si_bridges": 48, "oxygens_on_one_Si": 1, "O_O_bonds": 0}, "structure_from_the_learned_potentials": {"cell_angstrom": [10.5, 10.5, 30.0], "elements": "Si Si O O Si O Si O O O O O Si O O O Si O O O O Si O O Si O O O O O Si O O O O O O Si O O Si O O O Si O O O O O O Si O Si O O O Si O Si Si O Si Si Si Si Si O Si O Si O O O O Hf O Hf O O Hf O O Hf Hf Hf O Hf Hf O Hf O O O O O O O O Hf Hf O O O Hf Hf O Hf O O O O O Hf O O Hf Hf O O O Hf O O O O O Hf O O O Hf Hf O O O O Hf Hf Hf O O O O O O Ba O P O P O O O O P O O O P O O O P P O O O Ba", "tags": "1110110010101001010011110011100110001110111001110010000001111010000001102221222211111211211112222121222122122211211222111121112111222122112121211111111111111111111111111", "positions_angstrom": [[9.438, 6.967, 11.555], [0.429, 4.25, 11.521], [9.491, 7.506, 9.972], [8.092, 8.083, 7.67], [0.176, 2.742, 8.989], [8.133, 7.78, 12.309], [3.524, 4.917, 7.696], [3.116, 3.634, 6.751], [1.62, 9.358, 10.058], [4.098, 6.416, 5.204], [4.398, 3.618, 11.476], [0.769, 2.7, 5.775], [1.231, 9.158, 11.632], [2.774, 8.664, 6.174], [2.64, 6.227, 7.337], [7.677, 1.347, 9.578], [5.498, 5.743, 5.836], [0.162, 4.087, 9.919], [1.29, 6.825, 5.248], [4.812, 10.078, 5.768], [4.042, 8.511, 10.145], [3.358, 4.764, 10.918], [8.476, 5.557, 11.282], [3.483, 0.575, 10.792], [6.309, 0.128, 5.962], [5.06, 5.32, 7.343], [5.338, 8.059, 12.384], [3.633, 6.248, 11.473], [3.354, 4.679, 9.299], [6.863, 2.955, 7.405], [2.055, 2.389, 6.731], [5.278, 2.21, 9.273], [2.636, 8.606, 12.368], [10.346, 6.828, 7.589], [1.585, 2.335, 8.289], [8.13, 5.674, 8.683], [0.789, 0.205, 12.162], [7.373, 0.735, 11.066], [6.303, 1.844, 11.667], [6.619, 6.899, 5.78], [10.226, 1.328, 11.594], [10.369, 1.511, 9.989], [6.551, 7.011, 10.343], [3.594, 10.123, 8.203], [2.75, 7.057, 5.943], [0.072, 5.694, 12.206], [6.524, 4.24, 10.238], [6.851, 9.707, 11.022], [6.418, 1.572, 5.203], [9.166, 7.465, 5.348], [8.736, 0.814, 11.93], [3.431, 10.082, 6.597], [10.021, 4.987, 5.838], [7.791, 7.989, 6.063], [2.642, 0.963, 6.233], [6.151, 4.342, 5.229], [6.517, 0.387, 7.547], [3.907, 7.855, 11.61], [0.095, 8.117, 12.075], [3.202, 9.892, 9.781], [5.636, 2.961, 10.671], [9.66, 3.036, 7.758], [7.372, 5.597, 10.128], [9.029, 7.041, 8.51], [10.364, 6.546, 5.978], [6.956, 3.012, 5.772], [6.589, 1.735, 8.433], [8.534, 3.008, 5.376], [9.867, 3.431, 6.183], [10.481, 2.825, 12.247], [6.749, 8.144, 11.532], [7.341, 9.453, 5.51], [6.011, 7.39, 24.791], [8.404, 9.139, 22.784], [3.204, 0.389, 24.738], [5.387, 3.619, 18.182], [5.682, 2.14, 22.98], [9.82, 0.386, 23.269], [6.011, 0.39, 24.791], [3.154, 9.141, 22.782], [0.465, 7.421, 19.292], [9.153, 3.889, 21.104], [1.872, 3.872, 20.216], [3.088, 2.294, 20.682], [0.363, 3.757, 18.704], [7.155, 9.139, 24.368], [2.168, 6.494, 19.378], [8.425, 2.045, 20.629], [4.569, 7.39, 23.264], [8.705, 5.938, 16.407], [3.271, 9.285, 20.592], [10.024, 1.962, 19.325], [0.261, 9.024, 15.069], [5.682, 5.639, 22.979], [3.153, 2.141, 22.782], [0.762, 0.386, 24.794], [3.153, 5.643, 22.782], [4.282, 2.098, 19.096], [8.452, 3.891, 24.743], [8.505, 5.773, 20.599], [1.907, 5.637, 24.369], [6.011, 3.891, 24.793], [0.432, 9.138, 22.981], [0.328, 10.413, 17.31], [7.156, 5.639, 24.369], [1.906, 2.138, 24.369], [0.395, 7.886, 17.287], [7.156, 2.139, 24.37], [0.761, 3.888, 24.797], [3.202, 3.89, 24.737], [9.622, 7.37, 21.144], [4.18, 7.362, 21.034], [8.403, 2.141, 22.785], [5.661, 7.278, 19.038], [2.692, 9.507, 18.516], [3.203, 7.39, 24.74], [9.819, 7.387, 23.269], [4.57, 3.891, 23.265], [4.396, 0.504, 21.124], [6.814, 2.591, 19.533], [7.122, 0.374, 20.858], [3.308, 5.518, 20.6], [0.431, 5.638, 22.982], [5.176, 9.189, 19.606], [7.116, 7.429, 20.515], [2.835, 9.082, 15.955], [0.431, 2.138, 22.984], [5.727, 0.67, 19.409], [4.348, 3.845, 21.224], [1.96, 0.683, 20.494], [0.763, 7.388, 24.794], [1.908, 9.136, 24.368], [9.819, 3.887, 23.27], [6.861, 8.022, 17.518], [8.452, 7.39, 24.744], [8.452, 0.388, 24.742], [4.849, 5.387, 19.171], [8.224, 9.158, 20.71], [4.571, 0.391, 23.266], [0.426, 0.09, 19.395], [5.681, 9.14, 22.978], [9.633, 0.295, 21.129], [8.403, 5.642, 22.784], [7.43, 10.27, 18.392], [5.982, 1.715, 17.172], [1.331, 4.674, 17.043], [3.126, 1.512, 13.082], [4.224, 7.765, 17.624], [8.066, 4.981, 17.351], [8.826, 9.138, 16.521], [5.476, 0.62, 16.244], [2.05, 4.18, 11.663], [4.618, 10.297, 17.308], [9.022, 3.841, 17.757], [6.693, 10.09, 16.003], [2.268, 3.444, 16.668], [1.702, 2.447, 17.742], [1.301, 8.827, 20.438], [6.729, 4.367, 16.86], [10.466, 9.174, 16.508], [10.107, 5.6, 19.371], [4.863, 0.954, 14.964], [7.535, 5.642, 18.737], [3.483, 9.056, 17.263], [7.471, 9.352, 17.177], [9.542, 9.045, 19.227], [2.15, 3.063, 15.232], [3.744, 3.789, 17.046], [0.401, 6.385, 14.901]]}, "structure_after_r2SCAN": {"cell_angstrom": [10.5, 10.5, 30.0], "elements": "Si Si O O Si O Si O O O O O Si O O O Si O O O O Si O O Si O O O O O Si O O O O O O Si O O Si O O O Si O O O O O O Si O Si O O O Si O Si Si O Si Si Si Si Si O Si O Si O O O O Hf O Hf O O Hf O O Hf Hf Hf O Hf Hf O Hf O O O O O O O O Hf Hf O O O Hf Hf O Hf O O O O O Hf O O Hf Hf O O O Hf O O O O O Hf O O O Hf Hf O O O O Hf Hf Hf O O O O O O Ba O P O P O O O O P O O O P O O O P P O O O Ba", "tags": "1110110010101001010011110011100110001110111001110010000001111010000001102221222211111211211112222121222122122211211222111121112111222122112121211111111111111111111111111", "positions_angstrom": [[9.461, 6.948, 11.553], [0.446, 4.251, 11.502], [9.516, 7.5, 9.975], [8.092, 8.083, 7.67], [0.181, 2.753, 8.974], [8.171, 7.778, 12.302], [3.524, 4.917, 7.696], [3.116, 3.634, 6.751], [1.672, 9.316, 10.001], [4.098, 6.416, 5.204], [4.414, 3.574, 11.47], [0.769, 2.7, 5.775], [1.271, 9.183, 11.563], [2.774, 8.664, 6.174], [2.64, 6.227, 7.337], [7.699, 1.35, 9.561], [5.498, 5.743, 5.836], [0.186, 4.096, 9.906], [1.29, 6.825, 5.248], [4.812, 10.078, 5.768], [4.068, 8.382, 10.034], [3.384, 4.712, 10.919], [8.505, 5.541, 11.283], [3.632, 0.386, 10.831], [6.309, 0.128, 5.962], [5.06, 5.32, 7.343], [5.361, 8.079, 12.345], [3.69, 6.19, 11.523], [3.356, 4.671, 9.304], [6.863, 2.955, 7.405], [2.055, 2.389, 6.731], [5.277, 2.193, 9.273], [2.681, 8.52, 12.289], [10.346, 6.828, 7.589], [1.585, 2.335, 8.289], [8.13, 5.674, 8.683], [0.855, 0.217, 12.071], [7.417, 0.727, 11.044], [6.329, 1.812, 11.647], [6.619, 6.899, 5.78], [10.267, 1.34, 11.567], [10.372, 1.516, 9.966], [6.569, 6.984, 10.362], [3.594, 10.123, 8.203], [2.75, 7.057, 5.943], [0.112, 5.716, 12.171], [6.553, 4.214, 10.249], [6.896, 9.698, 11.008], [6.418, 1.572, 5.203], [9.166, 7.465, 5.348], [8.78, 0.804, 11.914], [3.431, 10.082, 6.597], [10.021, 4.987, 5.838], [7.791, 7.989, 6.063], [2.642, 0.963, 6.233], [6.151, 4.342, 5.229], [6.517, 0.387, 7.547], [3.982, 7.792, 11.514], [0.161, 8.126, 12.077], [3.261, 9.807, 9.745], [5.657, 2.939, 10.666], [9.66, 3.036, 7.758], [7.394, 5.571, 10.132], [9.029, 7.041, 8.51], [10.364, 6.546, 5.978], [6.956, 3.012, 5.772], [6.589, 1.735, 8.433], [8.534, 3.008, 5.376], [9.867, 3.431, 6.183], [10.476, 2.839, 12.229], [6.799, 8.141, 11.513], [7.341, 9.453, 5.51], [7.217, 8.022, 24.211], [9.609, 9.77, 22.204], [4.409, 1.021, 24.158], [6.576, 4.224, 17.585], [6.888, 2.771, 22.4], [11.026, 1.017, 22.689], [7.216, 1.022, 24.211], [4.36, 9.772, 22.201], [1.692, 8.052, 18.692], [10.37, 4.516, 20.515], [3.058, 4.541, 19.726], [4.275, 2.926, 20.077], [1.519, 4.378, 18.22], [8.361, 9.77, 23.788], [3.387, 7.106, 18.764], [9.607, 2.667, 20.051], [5.775, 8.021, 22.684], [9.9, 6.579, 15.892], [4.5, 9.903, 20.023], [11.19, 2.572, 18.767], [1.572, 9.726, 14.524], [6.888, 6.27, 22.399], [4.359, 2.772, 22.202], [1.967, 1.018, 24.214], [4.359, 6.274, 22.202], [5.507, 2.704, 18.531], [9.657, 4.522, 24.163], [9.718, 6.415, 20.03], [3.113, 6.268, 23.789], [7.216, 4.522, 24.213], [1.638, 9.77, 22.401], [1.584, 11.041, 16.76], [8.362, 6.27, 23.789], [3.112, 2.769, 23.789], [1.637, 8.507, 16.694], [8.362, 2.77, 23.789], [1.967, 4.519, 24.217], [4.408, 4.521, 24.157], [10.838, 8.014, 20.57], [5.377, 7.984, 20.48], [9.609, 2.772, 22.205], [6.916, 7.894, 18.426], [3.97, 10.153, 17.95], [4.409, 8.021, 24.16], [11.025, 8.019, 22.689], [5.776, 4.522, 22.685], [5.615, 1.131, 20.542], [8.011, 3.21, 18.956], [8.34, 0.986, 20.28], [4.524, 6.146, 20.004], [1.637, 6.269, 22.402], [6.429, 9.786, 19.054], [8.337, 8.064, 19.948], [4.149, 9.828, 15.389], [1.636, 2.769, 22.404], [6.942, 1.277, 18.819], [5.558, 4.463, 20.643], [3.166, 1.296, 19.994], [1.969, 8.019, 24.214], [3.114, 9.768, 23.788], [11.025, 4.518, 22.69], [8.116, 8.682, 16.936], [9.658, 8.021, 24.164], [9.658, 1.02, 24.162], [6.062, 6.012, 18.584], [9.45, 9.786, 20.123], [5.776, 1.022, 22.686], [1.657, 0.742, 18.838], [6.887, 9.772, 22.398], [10.847, 0.918, 20.565], [9.609, 6.273, 22.204], [8.681, 10.931, 17.799], [7.199, 2.38, 16.544], [2.461, 5.063, 16.51], [3.579, 1.087, 13.184], [5.461, 8.388, 17.035], [9.252, 5.616, 16.81], [10.088, 9.793, 15.939], [6.711, 1.251, 15.652], [2.059, 4.212, 11.678], [5.954, 10.903, 16.803], [10.18, 4.474, 17.263], [7.958, 10.754, 15.404], [3.433, 3.833, 16.261], [2.963, 2.965, 17.493], [2.537, 9.448, 19.842], [7.916, 5.023, 16.306], [11.724, 9.808, 15.948], [11.316, 6.249, 18.814], [5.974, 1.489, 14.42], [8.727, 6.302, 18.191], [4.778, 9.717, 16.708], [8.726, 10.013, 16.579], [10.776, 9.688, 18.649], [3.267, 3.224, 14.929], [4.888, 4.334, 16.527], [1.454, 6.819, 14.214]]}, "run_times": ["melt and quench of 2 cells with the learned potential PET-MAD, 64 runs (169 atoms): 2,009 to 7,471 s each on 4 vCPUs (AMD EPYC, Intel Xeon).", "r²SCAN relaxation, 128 runs (169 atoms): 152 to 1,384 s each on 16 vCPUs (AMD EPYC, Intel Xeon).", "HSE06 single point, 4 runs (169 atoms): 619 to 763 s each on 16 vCPUs (AMD EPYC)."]}